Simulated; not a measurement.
{"formula": "Ba3B6O11(OH)2", "space_group": "Pc", "property": "second-order optical susceptibility", "method": {"name": "r²SCAN perturbation theory to third order, for the electrons at low frequency with the ions held", "program": "The DFT code, with our own scripts for the figures over directions", "known_error": "In our tests on 17 crystals with gaps over 1.5 eV in r²SCAN, a main entry was typically 15% from the one measured with infrared light and at worst 3 times it, in NaNO₂, and small entries were far rougher."}, "notes": ["The response has local fields but no excitons, and keeps r²SCAN's own gap, which is about 5.5 eV on its k-mesh, though a mesh can miss the band edges.", "d is half of χ⁽²⁾, in Voigt's notation with x, y and z along a, b and c. Symmetry, and Kleinman's at low frequency, gives the entries that aren't listed, and all change sign in the inverted crystal.", "A powder's d is Kurtz and Perry's root mean square over orientations, which ignores phase matching. The largest d is a size, without its sign.", "Miller's ratio is the powder's d over the cube of the mean linear susceptibility.", "The groups that contain hydrogen are held in one orientation here. In a real crystal such groups often turn or are disordered, which can average their share of the effect away.", "The remaining notes are on the crystal's structure and ground state.", "The gap in r²SCAN is typically 20 to 30% too narrow, by our tests."], "values": {"powder_d_pm_per_V": 0.41, "largest_d_with_pump_and_harmonic_polarised_alike_pm_per_V": 0.76, "light_polarised_for_that_d": "at θ = 27° from z and φ = 0° from x", "d_pm_per_V": {"d11": -0.58, "d33": 0.43, "d13": 0.37, "d31": 0.2, "d12": -0.19, "d32": -0.09}, "refractive_indices_for_light_polarised": {"at θ = 31° from z and φ = 180° from x": 1.674, "along b": 1.684, "at θ = 59° from z and φ = 0° from x": 1.687}, "miller_ratio_pm_per_V": 0.067}, "structure": {"cell": {"a": 6.97, "b": 7.031, "c": 11.327, "beta": 90.2}, "sites": [["Ba", "2a", 0, 0.1451, 0], ["Ba", "2a", 0.2991, 0.2489, 0.673], ["Ba", "2a", 0.6217, 0.2318, 0.2899], ["H", "2a", 0.6217, 0.0653, 0.5855], ["H", "2a", 0.8641, 0.3762, 0.8223], ["B", "2a", 0.1699, 0.2573, 0.2894], ["B", "2a", 0.3118, 0.4958, 0.9304], ["B", "2a", 0.4893, 0.185, 0.9715], ["B", "2a", 0.6519, 0.4942, 0.0293], ["B", "2a", 0.8049, 0.2598, 0.6633], ["B", "2a", 0.9773, 0.3542, 0.4713], ["O", "2a", 0.0181, 0.2283, 0.3667], ["O", "2a", 0.1398, 0.4782, 0.5], ["O", "2a", 0.2106, 0.1375, 0.2011], ["O", "2a", 0.2852, 0.4189, 0.3098], ["O", "2a", 0.346, 0.2884, 0.9129], ["O", "2a", 0.4758, 0.4167, 0.4868], ["O", "2a", 0.494, 0.0041, 0.4645], ["O", "2a", 0.6261, 0.2838, 0.0374], ["O", "2a", 0.6713, 0.0932, 0.6664], ["O", "2a", 0.702, 0.4391, 0.6474], ["O", "2a", 0.8082, 0.4692, 0.4442], ["O", "2a", 0.9079, 0.2651, 0.7778], ["O", "2a", 0.9426, 0.2223, 0.5685]], "relaxed_in": "r²SCAN", "starting_structure": "a measured one from the Crystallography Open Database"}, "ground_state": {"method": "r²SCAN", "program": "dft", "energy_above_hull_meV_per_atom": 0, "magnetic_order": "none"}, "run_times": {"this_property": ["r²SCAN DFPT Raman tensors and χ⁽²⁾ with their ground state (48 atoms, 18 k-points, further k-points of its own for the field's response): 3.1 min on 16 vCPUs (Intel Xeon)."]}}